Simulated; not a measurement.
{"formula": "TaMoSe4", "space_group": "P-6m2", "property": "magnetic moments under pressure", "method": {"name": "r²SCAN+rVV10, from cells of slightly less and more volume with the shape and atoms relaxed, at 0 K", "program": "dft", "known_error": "In our tests of r²SCAN on three strongly magnetic metals, the net moment's fall with pressure was within 12% of the measured one in two of them, but three times too small in YFe₂, and in 29 crystals whose d ln m/d ln V was 1 or more, another meta-GGA found no magnetic order in half, and typically differed by a factor of two in the rest."}, "notes": ["Its molecules, chains or layers are only weakly bound to one another, so the modulus, and any slope per GPa, is rough.", "The values leave out spin–orbit coupling.", "The remaining notes are on the crystal's structure and ground state.", "The magnetic orders were compared without spin–orbit coupling, which is strong on Ta, and can change which is lowest."], "caution": "The crystal's structure or ground state is in some doubt; see the notes after the results.", "structure": {"cell": {"a": 3.382, "c": 13.03}, "sites": [["Ta", "1a", 0, 0, 0], ["Mo", "1d", "1/3", "2/3", 0.5], ["Se", "2g", 0, 0, 0.3748], ["Se", "2h", "1/3", "2/3", 0.1296]], "relaxed_in": "r²SCAN+rVV10", "starting_structure": "a calculated one from the Open Quantum Materials Database"}, "values": {"log_moment_slope_with_log_volume": 1.49, "hydrostatic_bulk_modulus_GPa": 38.5}, "ground_state": {"method": "r²SCAN+rVV10", "program": "dft", "energy_above_hull_meV_per_atom": 18, "magnetic_order": "ferromagnetic", "kind_of_order_is_decided_in_this_method": false}, "notes_on_the_results": {"notes": ["With 2% less and more volume (steps of 0.02 in ln V), and the shape and atoms relaxed, in the same magnetic order, the pressure changes by +0.86 and −0.68 GPa, which is a bulk modulus of 38.5 GPa. Each 1% of volume changes a by 0.14% and c by 0.73%.", "The integral of the spin density's size, which is 0.13 μB per atom, changes by −2.69% when squeezed and by +3.27% when stretched, so d ln m/d ln V is 1.49. The net moment changes by −0.016 and +0.022 μB per formula unit.", "The remaining notes are on the crystal's structure and ground state.", "The crystal lies 18 meV per atom above another structure of this formula, one from our own calculations in space group Pm.", "The magnetic order is undecided, since the lowest states are too close to rank with confidence. DFT often gives a metal weak moments that the real one lacks, so this one's may not be real."]}, "run_times": {"this_property": ["r²SCAN+rVV10 relaxation in a fixed cell, 5 runs (6 atoms, 900 k-points, spin-polarised): from 18 s (1 step) to 29 s (4 steps) on 16 vCPUs (AMD EPYC), summing to 1.9 min."]}}